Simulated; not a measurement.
{"formula": "CuCrO2", "space_group": "R-3m", "property": "the electronic and static permittivities, Born charges and optical vibrations at Γ", "method": {"name": "a repeat of the dielectric response, starting from the crystal as relaxed in r²SCAN+U (U = 1 eV on Cr)", "program": "VASP 6.6.1", "run_in": "PBEsol+U", "the_first_calculation_was_run_in": "PBEsol+U", "as_run": ["VASP calculated the response to a field by perturbation theory, and the vibrations at Γ from displacements in PBEsol+U, for the crystal as our DFT code relaxed it, in its magnetic order and averaged over that order's domains."], "by_quantity": ["birefringence: PBEsol+U, of the electrons alone, at long wavelengths, on the crystal relaxed again in that; in size", "electronic permittivity, static permittivity: PBEsol+U, on the crystal relaxed again in that", "refractive index: PBEsol+U, of the electrons alone, at long wavelengths, on the crystal relaxed again in that"], "the_first_calculation_in_general": "Perturbation theory gives the electronic permittivity and Born charges, without dispersion corrections. Where it can't take the ground state's functional, the crystal is relaxed in another. Harmonic vibrations give the ions' part. Against measurements, r²SCAN's electronic permittivity was typically 5% off (HSE06's 2%), at worst 31% high or 66% low, and the top frequency 3%. Across 120 crystals, r²SCAN's static permittivity was typically 4% off below 20, and 21% above. Our DFT code gives the electrons' response and force constants. A repeat uses VASP. Our own scripts take slopes where VASP gives only forces or Berry phases, impose symmetry and sum rules, find the modes, and apply Gonze and Lee's formulas.", "caveats": ["VASP's response to a field is on a fixed k-mesh, and unlike our DFT code's has no test of its own error."]}, "notes": ["VASP calculated the response to a field by perturbation theory, and the vibrations at Γ from displacements in PBEsol+U, for the crystal as our DFT code relaxed it, in its magnetic order and averaged over that order's domains.", "VASP's response to a field is on a fixed k-mesh, and unlike our DFT code's has no test of its own error."], "values": {"electronic_permittivity": 7.42, "static_permittivity": 10.0, "refractive_index": 2.723, "birefringence": 0.261, "lowest_optical_vibration_at_Γ_in_cm⁻¹": 142, "highest_vibration_at_Γ_without_the_longitudinal_shift_in_cm⁻¹": 699, "highest_vibration_at_Γ_with_the_longitudinal_shift_in_cm⁻¹": 755}, "structure": {"cell": {"a": 2.972, "c": 17.095}, "sites": [["Cu", "3a", 0, 0, 0], ["Cr", "3b", 0, 0, 0.5], ["O", "6c", 0, 0, 0.1074]], "relaxed_in": "r²SCAN+U (U = 1 eV on Cr)", "starting_structure": "a measured one from the Crystallography Open Database"}, "notes_on_the_results": {"notes": ["Electronic permittivity ε∞, with the ions held: 7.88 in the plane of a and b and 6.48 along c, with a mean of 7.42. Well below the gap and above the vibrations, the mean gives a refractive index of 2.723, and the birefringence is 0.261, with the lower index for a field along c.", "Born charges in e, as means over directions: Cu +0.85 (principal values +0.57, +0.57 and +1.41), Cr +3.02 (principal values +2.01, +3.53 and +3.53), O −1.94 (principal values −2.05, −2.05 and −1.71).", "Static permittivity, with the ions free and the cell held: 11.2 in the plane of a and b and 7.63 along c, with a mean of 10.0. Of the 2.62 that the ions add to the mean, 2.22 comes from the vibration at 513 cm⁻¹ (kinetic energy 67% O and 32% Cr) and 0.37 from that at 698 cm⁻¹ (78% O, 11% Cu and 11% Cr). The polar vibrations' mean frequency, weighted by what each adds and taken over inverse squares, is 530 cm⁻¹. That leaves out those under 513 cm⁻¹, which together add only 0.03.", "Optical vibrations at Γ, without the longitudinal shift, in cm⁻¹: 142* (×2), 380*, 452 (×2), 513* (×2), 698*, 699. Those marked * are infrared-active. The lowest one's kinetic energy is 56% Cu, 32% Cr and 11% O, and the highest one's 100% O. With the field that a long polar wave brings, the highest frequency in any direction is 755 cm⁻¹, and that vibration's kinetic energy is 78% O, 12% Cr and 10% Cu."]}, "run_times": {"this_calculation": ["VASP, PBEsol+U DFPT permittivity and Born charges with their ground state (8 atoms, 420 k-points, spin-polarised): 18 min on 16 vCPUs (AMD EPYC).", "VASP, PBEsol+U forces in one displaced cell for Γ phonons, 8 runs (8 atoms, 168 k-points, spin-polarised): 54 s to 2.7 min each on 16 vCPUs, summing to 13 min.", "Together these used 8.1 vCPU-hours."]}}